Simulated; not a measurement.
{"formula": "C16H30Si2", "space_group": "P-1", "property": "effective masses", "method": {"name": "r²SCAN+rVV10 without spin–orbit coupling or phonons, as the bare bands' conductivity masses, averaged over each edge's carriers at 300 K", "program": "The DFT code and BoltzTraP2 26.3.1"}, "notes": ["A carrier's mass is the harmonic mean over directions.", "The distance to the next band is the least at one k-point, among the states within 0.1 eV of the edge.", "A density-of-states mass gives the effective density of states at 300 K, and can lie under the conductivity mass where a band isn't parabolic.", "Values are capped at 50 mₑ. A heavier mass is only rough, and the interpolation's noise can make it far too light.", "Coordinates of k are in the reciprocal axes of the conventional cell.", "The remaining notes are on the crystal's structure and ground state.", "In a crystal of molecules, the gap in r²SCAN+rVV10 was typically 35 to 45% narrower than by G₀W₀ in our tests."], "structure": {"cell": {"a": 6.167, "b": 8.835, "c": 8.791, "alpha": 70.16, "beta": 72.19, "gamma": 84.26}, "sites": [["Si", "2i", 0.0531, 0.265, 0.3073], ["C", "2i", 0.0263, 0.2427, 0.1095], ["C", "2i", 0.0568, 0.9209, 0.5056], ["C", "2i", 0.1151, 0.557, 0.6527], ["C", "2i", 0.2337, 0.8994, 0.3855], ["C", "2i", 0.359, 0.2996, 0.2823], ["C", "2i", 0.3774, 0.7981, 0.1449], ["C", "2i", 0.3504, 0.1224, 0.7248], ["C", "2i", 0.4085, 0.8624, 0.2753], ["H", "2i", 0.0243, 0.4464, 0.74], ["H", "2i", 0.1161, 0.3407, -0.001], ["H", "2i", 0.0986, 0.1293, 0.0933], ["H", "2i", 0.1391, 0.5582, 0.524], ["H", "2i", 0.1523, 0.7537, 0.8881], ["H", "2i", 0.1998, 0.8027, 0.1457], ["H", "2i", 0.2833, 0.5534, 0.6708], ["H", "2i", 0.2506, 0.0445, 0.8481], ["H", "2i", 0.2673, 0.2401, 0.7026], ["H", "2i", 0.3729, 0.3391, 0.384], ["H", "2i", 0.3422, 0.0732, 0.6286], ["H", "2i", 0.4329, 0.3935, 0.162], ["H", "2i", 0.4339, 0.6726, 0.1704], ["H", "2i", 0.4616, 0.1913, 0.2842], ["H", "2i", 0.4813, 0.8649, 0.0177]], "relaxed_in": "r²SCAN+rVV10", "starting_structure": "a measured one from the Crystallography Open Database"}, "values": {"electron_mass_mₑ": 18, "electron_masses_by_direction_mₑ": {"at 23° from the normal to the bc plane": 9.3, "at 4° from [111]": 26, "at 10° from [01−1]": "over 50"}, "electron_density_of_states_mass_mₑ": 15, "effective_density_of_conduction_states_at_300_K_per_cm3": 1.5e+21, "conduction_bottom_at": "zone-boundary point k = (0.5, 0, 0)", "distance_to_the_next_conduction_band_eV": 0.52, "hole_mass_mₑ": 5.6, "hole_masses_by_direction_mₑ": {"at 19° from [1−1−1]": 3.1, "at 14° from [01−1]": 6.1, "at 20° from [101]": 19}, "hole_density_of_states_mass_mₑ": 4.9, "effective_density_of_valence_states_at_300_K_per_cm3": 2.7e+20, "valence_top_at": "zone-boundary point k = (0, 0.5, 0)", "distance_to_the_next_valence_band_eV": 0.25}, "ground_state": {"method": "r²SCAN+rVV10", "program": "dft", "energy_above_hull_meV_per_atom": 123, "magnetic_order": "none"}, "notes_on_the_results": {"notes": ["Electrons, whose edge lies at the zone-boundary point k = (0.5, 0, 0): 9.27 mₑ at 23° from the normal to the bc plane, 26.0 at 4° from [111] and 62 at 10° from [01−1], with a harmonic mean of 18.5. Their density-of-states mass, with all bands and valleys, is 15.5 mₑ. At the edge's own wavevector, the next band lies 1.07 eV higher. Among the states within 0.1 eV of the edge, that vertical distance falls to about 0.52 eV.", "The remaining notes are on the crystal's structure and ground state.", "Its volume ends 9% smaller than in the measured structure from which it began. The calculation leaves out thermal and zero-point expansion."], "on_the_method": {"known_error": "We have no test on crystals of molecules or on bands as narrow as its electrons' and holes', whose masses depend strongly on the functional, and whose real carriers often hop as small polarons."}}, "run_times": {"this_property": ["r²SCAN+rVV10 single point with band energies, 5 runs (48 atoms, 36 k-points): from 8 s (bands at 1 k-point) to 29 s (bands at 320 k-points) on 16 vCPUs (AMD EPYC), summing to 97 s.", "BoltzTraP2, band interpolation and Boltzmann transport (48 atoms, 3 bands, 334 irreducible k-points): 4 s on 4 vCPUs (AMD EPYC).", "Together these used 26 vCPU-minutes."]}}